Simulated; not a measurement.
{"formula": "BaAg2TiF8", "space_group": "P2/m", "property": "Seebeck coefficient against doping and temperature", "of": {"carriers": "holes"}, "method": {"name": "Boltzmann equation at a constant relaxation time, on HSE06's bands with spin–orbit coupling, as our own script fitted them to its levels and r²SCAN's", "program": "The DFT code and BoltzTraP2 26.3.1", "known_error": "In our only tests with gaps over 1 eV in r²SCAN, on three oxides and TiCoSb, whose gaps reach 2.2 eV, it fell short of all 14 measured coefficients, typically by a third."}, "notes": ["BoltzTraP2 interpolated the bands from 86 k-points that symmetry leaves distinct, and misses further points near the edges by about 1 meV.", "Each mass is that of one parabolic band with as many holes and the same conductivity or Seebeck coefficient.", "The values without an axis are for grains of all orientations side by side. In so low a symmetry the axes are the conductivity's principal ones, which are found anew at each doping and temperature.", "While one sign of carrier conducts, the coefficient depends on how the relaxation time changes with energy, and not on its length. The second set of values has scattering in proportion to the density of states, which in doped crystals missed measurements by more, nearly always falling short, and sometimes had the wrong sign.", "The highest power factor is sought among the dopings of 10¹⁷ to 10²¹ per cm³ that give the coefficient the carriers' own sign, and leave the Fermi level within 0.5 eV of the gap.", "Doping only moves the Fermi level in the static crystal's bands, which is crude at 10²¹ per cm³. Phonon drag and polarons are left out, and whether the crystal can be so doped or so heated isn't calculated.", "The remaining notes are on the crystal's structure and ground state.", "r²SCAN puts Cu's and Ag's filled d levels too high, so such a compound's gap is typically 1 to 2 eV too narrow, and can close."], "caution": "Some of these results are doubtful; see the notes after them.", "values": {"net_doping_per_cm3": [1e+18, 1e+19, 1e+20, 1e+21], "seebeck_coefficient_microvolt_per_K": {"300 K": [774, 576, 377, 174], "600 K": [792, 593, 394, 189], "900 K": [798, 600, 400, 195]}, "seebeck_coefficient_with_scattering_by_density_of_states_microvolt_per_K": {"300 K": [765, 566, 368, 166], "600 K": [792, 594, 395, 191], "900 K": [802, 603, 404, 200]}, "seebeck_coefficient_by_axis_microvolt_per_K": {"best conducting": {"300 K": [775, 576, 377, 174], "600 K": [792, 593, 394, 189], "900 K": [797, 598, 399, 194]}, "second": {"300 K": [769, 571, 372, 171], "600 K": [792, 593, 394, 190], "900 K": [803, 605, 406, 202]}, "third": {"300 K": [779, 580, 381, 176], "600 K": [792, 593, 394, 189], "900 K": [800, 602, 403, 198]}}, "conductivity_over_relaxation_time_1e18_per_ohm_m_s": {"300 K": [0.003, 0.03, 0.29, 2.7], "600 K": [0.0018, 0.018, 0.18, 1.6], "900 K": [0.0013, 0.013, 0.13, 1.1]}, "conductivity_over_relaxation_time_by_axis_1e18_per_ohm_m_s": {"best conducting": {"300 K": [0.007, 0.07, 0.69, 6.4], "600 K": [0.0043, 0.043, 0.42, 3.9], "900 K": [0.003, 0.03, 0.3, 2.7]}, "second": {"300 K": [0.0014, 0.014, 0.14, 1.3], "600 K": [0.00085, 0.0085, 0.084, 0.77], "900 K": [0.0006, 0.006, 0.059, 0.55]}, "third": {"300 K": [0.00049, 0.0049, 0.049, 0.46], "600 K": [0.0003, 0.003, 0.03, 0.28], "900 K": [0.00021, 0.0021, 0.021, 0.19]}}, "fermi_level_below_the_valence_band_top_eV": {"300 K": [-0.19, -0.13, -0.07, 0.0], "600 K": [-0.42, -0.3, -0.18, -0.05], "900 K": [-0.65, -0.48, -0.3, -0.11]}, "conductivity_mass_in_electron_masses": {"300 K": [9.5, 9.5, 9.6, 10], "600 K": [16, 16, 16, 17], "900 K": [22, 22, 22, 25]}, "seebeck_mass_in_electron_masses": {"300 K": [8.8, 8.8, 8.7, 7.6], "600 K": [5.0, 5.0, 5.0, 4.4], "900 K": [3.5, 3.5, 3.5, 3.1]}, "highest_power_factor_over_relaxation_time_1e10_W_per_m_K2_s": {"300 K": 8.3, "600 K": 5.9, "900 K": 4.4}, "doping_at_that_power_factor_per_cm3": {"300 K": 8e+20, "600 K": 9e+20, "900 K": 9e+20}, "seebeck_coefficient_at_that_power_factor_microvolt_per_K": {"300 K": 194, "600 K": 204, "900 K": 206}, "gap_of_these_bands_eV": 3.68}, "structure": {"cell": {"a": 4.525, "b": 7.607, "c": 5.509, "beta": 96.06}, "sites": [["Ag", "2i", 0, 0.2541, 0], ["Ba", "1g", 0.5, 0, 0.5], ["Ti", "1h", 0.5, 0.5, 0.5], ["F", "2m", 0.0209, 0, 0.7538], ["F", "2n", 0.1547, 0.5, 0.2824], ["F", "4o", 0.3648, 0.3182, 0.6931]], "relaxed_in": "r²SCAN", "starting_structure": "a calculated one from the Alexandria database"}, "ground_state": {"method": "r²SCAN", "program": "dft", "energy_above_hull_meV_per_atom": 79, "magnetic_order": "none"}, "notes_on_the_results": {"notes": ["The holes are so heavy that they may hop rather than move in bands, which the calculation assumes.", "The bands are r²SCAN's, corrected by a fit to HSE06's own levels at 41 k-points. Near the edges the fit misses a point that is left out of it by about 2 meV, on average.", "The bands have a gap of 3.68 eV, against a gap of 2.14 eV in r²SCAN with spin–orbit coupling.", "Within 0.3 eV of their top, the valence bands have maxima at the zone-boundary point k = (0.5, 0, 0) (one valley). Here k is in the reciprocal axes of the conventional cell. Valleys with a barrier of under 15 meV between them count as one."]}, "run_times": {"this_property": ["r²SCAN+SOC single point with band energies, 4 runs (12 atoms, 48 k-points): from 5 s (bands at 11 k-points) to 38 s (bands at 70 k-points) on 16 vCPUs, summing to 94 s.", "Gaussian-process model of a hybrid's correction to the bands, 3 runs: 1 s each on 4 vCPUs (Intel Xeon), summing to 3 s.", "HSE06+SOC single point with band energies, 2 runs (12 atoms, 24 k-points, light settings): 56 s (bands at 12 k-points) and 1.9 min (bands at 18 k-points) on 16 vCPUs (Intel Xeon).", "BoltzTraP2, band interpolation and Boltzmann transport (12 atoms, 10 bands, 86 irreducible k-points): 5 s on 4 vCPUs (Intel Xeon).", "BoltzTraP2, band interpolation and search for valleys (12 atoms, 10 bands, 86 irreducible k-points): 2 s on 4 vCPUs (Intel Xeon).", "Together these used 71 vCPU-minutes."]}}